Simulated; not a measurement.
{"formula": "CuBr", "space_group": "P4/nmm", "property": "electric field gradients and quadrupole couplings", "method": {"name": "r²SCAN+rVV10", "program": "dft", "known_error": "In our tests on 74 crystals, 83 quadrupole couplings of various elements lay typically 10% from the measured ones, and within 25% four times in five, though small ones can be far off."}, "notes": ["The gradients are for atoms at rest. Vzz is the tensor's principal value of largest size. A coupling is the size of eQVzz/h, for the isotope's tabulated quadrupole moment Q (Stone, IAEA, INDC(NDS)-0833, 2021).", "The remaining notes are on the crystal's structure and ground state.", "Another structure of this formula, one from Alexandria in space group I4/m, lies 29 meV per atom below the crystal.", "r²SCAN binds monovalent Cu in halides too weakly against divalent Cu and the metal, by 0.3 to 0.5 eV for each Cu atom in our tests against measurement. So it makes the real CuCl, CuBr and CuI unstable, and halides with less Cu too stable.", "r²SCAN+rVV10 puts Cu's and Ag's filled d levels too high, so such a compound's gap is typically 1 to 2 eV too narrow, and can close."], "structure": {"origin_choice": 2, "cell": {"a": 3.821, "c": 5.845}, "sites": [["Cu", "2a", 0.75, 0.25, 0], ["Br", "2c", 0.25, 0.25, 0.2744]], "relaxed_in": "r²SCAN+rVV10", "starting_structure": "a calculated one from the Materials Project"}, "values": {"sites": {"Cu": {"Vzz_1e21_V_per_m2": -0.91, "asymmetry": 0.0, "Vzz_axis": "along c", "isotope": "63Cu", "quadrupole_coupling_size_MHz": 4.85, "highest_NQR_line_MHz": 2.42}, "Br": {"Vzz_1e21_V_per_m2": 11.2, "asymmetry": 0.0, "isotope": "79Br", "quadrupole_coupling_size_MHz": 83.4, "highest_NQR_line_MHz": 41.7}}}, "ground_state": {"method": "r²SCAN+rVV10", "program": "dft", "energy_above_hull_meV_per_atom": 50, "magnetic_order": "none"}, "notes_on_the_results": {"notes": ["By Löwdin's projections, Cu's d orbitals hold 9.90 electrons, and dxy + dx²−y² − (dxz + dyz)/2 − dz² is +0.01, with z along the axis of Vzz. These counts move charge from anions to cations, so they compare only between sites with like neighbours, and to about 0.03 electron. A positive imbalance makes Vzz more positive, but uneven p orbitals, which aren't counted, often outweigh it."]}, "run_times": {"this_property": ["r²SCAN+rVV10 single point with electric field gradients (4 atoms, 490 k-points): 6 s on 4 vCPUs (AMD EPYC).", "r²SCAN+rVV10 single point (4 atoms, 490 k-points): 7 s on 4 vCPUs (AMD EPYC).", "Together these used 52 vCPU-seconds."]}}